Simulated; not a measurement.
{"reaction": "CF4 → CF3 + F", "what": "Loss of F from carbon tetrafluoride as a radical, in the gas", "about": "Each species is calculated as one uncharged molecule in vacuum, in its lowest form found, whatever its form in a real solid, liquid or vapour. Molecules are chosen to fill series, and some have never been made.", "series": ["Loss of F from MF4 as a radical, in the gas", "Loss of X from CF3X as a radical, in the gas", "Loss of X from CX4 as a radical, in the gas", "Loss of F from CF3Z as a radical, in the gas", "Loss of F from CFZ3 as a radical, in the gas", "Loss of F from CFₙCl₄₋ₙ as a radical, in the gas", "Loss of F from CFₙH₄₋ₙ as a radical, in the gas", "Loss of F from CFₙ as a radical, in the gas"], "method": {"program": "The DFT code, in Gaussian basis sets, with all electrons and scalar relativity (X2C).", "structures": "Shapes, conformers and spins were searched with the learned potential OrbMol-v2. The lowest few of each spin were then relaxed in PBE0-D3(BJ), which also gave the harmonic vibrations. That used x2c-TZVPPall on C and H, and the energies' basis on other atoms.", "energies": "Single points on those structures, each with a search for lower electronic states, in x2c-TZVPPall (quadruple zeta from K on) with added diffuse functions, and with no counterpoise correction. Open shells are unrestricted, and so is a singlet where that lowers it. Each species has the spin that is lowest in ωB97M-V, which is the main method. ωB97M(2) is a double hybrid.", "CCSD(T)": "On restricted Hartree–Fock orbitals, in x2c-TZVPPall, plus MP2's change on going to x2c-QZVPPall with added diffuse functions. Hf to Hg instead have cc-pwCVTZ-PP and cc-pwCVQZ-PP, with core potentials. The valence is correlated, with any shells just under it, and the rest is frozen. It isn't extrapolated to a complete basis.", "thermal_terms": "An ideal gas at 1 bar, of rigid rotors with PBE0-D3(BJ)'s unscaled harmonic vibrations. The entropy of modes under about 100 cm⁻¹ is damped by Grimme's formula. Only one conformer counts, so entropies and free energies of floppy molecules are rough. All the methods share these terms, and the spin–orbit shift.", "charges_and_bond_orders": "Intrinsic charges and spin populations come from the DFT code's own form of intrinsic atomic orbitals, and bond orders are Wiberg–Mayer indices in similar orbitals.", "spin_orbit_coupling": "Only degenerate radicals' first-order lowering is counted, from their PBE0 orbitals, or for a free atom from the DFT code's built-in PBE atom."}, "check_against_measurements": "On 36 measured main-group bond enthalpies (nearly all to H, halogens or alkyls, and none of them to Ga or In), ωB97M-V is off by a mean of 10 kJ/mol (3.1%), and passes the marks that were set beforehand. Its changes between like molecules are 18% off, and 40 of the 40 clear ones have the right sign. The other methods' mean errors are PBE0-D3(BJ) 4.7% on 39, r²SCAN-D4 5.4% on 39, ωB97M(2) 3.3%, CCSD(T) 3.3% on 38. Cases that the two ωB97M functionals were probably fitted to don't count for those.", "check_of_the_search": "Of 139 random reactions that were searched again, with 2.5 times the effort and other random starts, 0 of 263 species and 2 of 32 saddles came out over 4 kJ/mol lower. The largest fall in a barrier was 41 kJ/mol (13%). The reaction enthalpies moved by a mean of 0.1 kJ/mol (0.04%). That leaves out 1 whose repeat hadn't ended.", "products_less_reactants": {"enthalpy_at_298_K_kJ_per_mol": {"ωB97M-V": 544.7, "PBE0-D3(BJ)": 525.4, "r²SCAN-D4": 525.0, "ωB97M(2)": 539.4, "CCSD(T)": 540.4}, "agreement": "The 5 values agree on its sign. They span 20 kJ/mol, or 4% of ωB97M-V's.", "its_parts_kJ_per_mol": {"ωB97M-V electronic energy": 553.9, "spin–orbit shift": -1.7, "PBE0-D3(BJ) zero-point energy": -12.8, "heating to 298 K": 5.2}, "PBE0-D3(BJ)_entropy_at_298_K_J_per_mol_K": 162, "ωB97M-V_Gibbs_energy_at_1_bar_kJ_per_mol": {"298 K": 496, "500 K": 463, "700 K": 430}, "D3(BJ)_dispersion's_part_of_PBE0's_value_kJ_per_mol": 1.2}, "the_broken_bond_in_PBE0-D3(BJ)": {"ligand": "F", "distances_Å": {"C–F": 1.318}, "bond_order": 0.92, "relaxed_force_constant_N_per_m": 609, "ligand's_intrinsic_charge_e": -0.28, "ligand's_Bader_charge_e": -0.65, "electronic_energy_to_part_the_unrelaxed_fragments_kJ_per_mol": 537, "their_relaxation_afterwards_kJ_per_mol": {"the rest": -3, "the ligand": 0}}, "ceilings_on_the_rate": {"method": "A rough ceiling, as no path was searched: the equilibrium constant, times the rate at which the two products would rejoin if every collision of hard spheres 5 Å across did so, and at most kT/h. A barrier to rejoining, a change of spin or the need to line up makes the real rate lower, perhaps by powers of ten. It's the forward rate alone, in the high-pressure limit, so a small molecule at a reactor's pressure can be far slower, and a surface far faster. The rates aren't checked against measurements, and an error of 10 kJ/mol changes one 8-fold at 300 °C. The methods share their entropies, whose error can be tenfold too, and isn't in the spread.", "200 °C": {"log10_of_the_rate_per_s": {"ωB97M-V": -41.7, "PBE0-D3(BJ)": -39.5, "r²SCAN-D4": -39.5, "ωB97M(2)": -41.1, "CCSD(T)": -41.2}, "spread_across_methods_in_powers_of_ten": 2.2, "in_ωB97M-V": {"set_by": "the products' parting", "ΔH_kJ_per_mol": 546, "log10_of_the_prefactor_of_exp(−ΔH/RT)_per_s": 18.6}}, "300 °C": {"log10_of_the_rate_per_s": {"ωB97M-V": -31.2, "PBE0-D3(BJ)": -29.4, "r²SCAN-D4": -29.4, "ωB97M(2)": -30.7, "CCSD(T)": -30.8}, "spread_across_methods_in_powers_of_ten": 1.8, "in_ωB97M-V": {"set_by": "the products' parting", "ΔH_kJ_per_mol": 546, "log10_of_the_prefactor_of_exp(−ΔH/RT)_per_s": 18.6}}, "400 °C": {"log10_of_the_rate_per_s": {"ωB97M-V": -23.8, "PBE0-D3(BJ)": -22.3, "r²SCAN-D4": -22.3, "ωB97M(2)": -23.4, "CCSD(T)": -23.5}, "spread_across_methods_in_powers_of_ten": 1.5, "in_ωB97M-V": {"set_by": "the products' parting", "ΔH_kJ_per_mol": 547, "log10_of_the_prefactor_of_exp(−ΔH/RT)_per_s": 18.6}}}, "species": [{"species": "CF4", "name": "carbon tetrafluoride", "formula": "CF4", "spin": "singlet", "starts_relaxed": {"by the learned potential": 16, "by DFT, until clearly higher": 3}, "in_PBE0-D3(BJ)": {"bonds_to_the_centre": [{"ligand": "F", "count": 4, "distances_Å": {"C–F": 1.318}, "bond_order": 0.92, "relaxed_force_constant_N_per_m": 609, "ligand's_intrinsic_charge_e": -0.28}], "angles_degrees": {"F–C–F": [109]}, "centre's_charge_e": {"intrinsic": 1.14, "Bader": 2.59}, "dipole_moment_D": 0.0, "highest_filled_level_eV": -12.65, "orbital_gap_eV": 12.66, "zero_point_energy_kJ_per_mol": 45.1, "entropy_at_298_K_J_per_mol_K": 261, "strongest_harmonic_infrared_bands_[cm⁻¹,km/mol]": [[631, 11], [1286, 1231]], "atoms_Å": "C 0.000 0.000 0.000; F 0.032 0.917 0.947; F -0.319 -1.166 0.527; F -0.899 0.334 -0.905; F 1.186 -0.085 -0.569"}}, {"species": "CF3", "name": "trifluoromethyl radical", "formula": "CF3", "spin": "doublet", "⟨S²⟩_in_ωB97M-V": 0.752, "starts_relaxed": {"by the learned potential": 16, "by DFT, until clearly higher": 3}, "in_PBE0-D3(BJ)": {"bonds_to_the_centre": [{"ligand": "F", "count": 3, "distances_Å": {"C–F": 1.313}, "bond_order": 1.0, "relaxed_force_constant_N_per_m": 632, "ligand's_intrinsic_charge_e": -0.26}], "angles_degrees": {"F–C–F": [111]}, "centre's_charge_e": {"intrinsic": 0.79, "Bader": 1.95}, "centre's_intrinsic_spin_population": 0.78, "dipole_moment_D": 0.27, "highest_filled_level_eV": -7.96, "orbital_gap_eV": 5.58, "zero_point_energy_kJ_per_mol": 32.3, "entropy_at_298_K_J_per_mol_K": 264, "strongest_harmonic_infrared_bands_[cm⁻¹,km/mol]": [[512, 3], [709, 12], [1103, 36], [1281, 717]], "atoms_Å": "C 0.000 0.000 0.000; F -0.898 0.553 0.782; F -0.102 0.441 -1.233; F 1.214 0.169 0.471"}}, {"species": "F", "name": "fluorine atom", "formula": "F", "smiles": "[F]", "spin": "doublet", "⟨S²⟩_in_ωB97M-V": 0.752}], "run_times": ["search over shapes, conformers and spins, with the learned potential OrbMol-v2, 2 runs (4 to 5 atoms): 9 to 18 s each on 4 vCPUs (AMD EPYC).", "PBE0-D3(BJ) relaxations and vibrations, in the DFT code, 3 runs (1 to 5 atoms): 4 to 26 s each on 4 vCPUs (AMD EPYC).", "single points in four functionals, with PBE0's charges and bond orders, in the DFT code, 3 runs (1 to 5 atoms): 3 to 13 s each on 4 vCPUs (AMD EPYC).", "CCSD(T) in a triple-zeta basis, and MP2 in a quadruple-zeta one, in the DFT code (5 atoms): 8 s on 8 vCPUs (AMD EPYC).", "CCSD(T) in a triple-zeta basis, and MP2 in a quadruple-zeta one, in the DFT code, 2 runs (1 to 4 atoms): 4 to 14 s each on 4 vCPUs (AMD EPYC).", "PBE0-D3(BJ) single points of the two unrelaxed fragments, in the DFT code (4 atoms): 3 s on 4 vCPUs (AMD EPYC)."]}